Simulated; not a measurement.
{"formula": "ScAgAuIn", "space_group": "F-43m", "property": "orbital make-up of the electronic states", "method": {"name": "r²SCAN, with Löwdin's projections of the states", "program": "our DFT code", "known_error": "In our tests on 61 crystals, our DFT code and VASP agreed within 0.05 eV on a centre and 1 point on a share nine times in ten, but another choice of orbitals often changes a share by 10 to 60% of itself, and typically moves a centre by 0.1 eV, or by 0.3 for an early metal's d and 0.7 for a metal's p."}, "notes": ["Our DFT code projects the states on free atoms' orbitals, made orthogonal by Löwdin's method, and our own script averages over energy, so counts and shares are approximate.", "A shell's centre is the mean energy of the middle 80% of its filled states, over all its element's atoms, and its marks are the means around their 10% and 90% points. Its count includes its share of the bonds, so a formally empty shell has one too.", "Energies are from the Fermi level, and states are counted down to −12 eV, or −17 for Sc 3d, In 5s and In 5p. A shell may have gaps between its marks, so its centre is a mean and needn't be a level. Weight in a distant band can pull a mark far out, and the centre too.", "Densities of states are of both spins, and are converged to about 5%, except beside narrow peaks and in dips. Those at the Fermi level are averaged over about 0.1 eV, so beside a steep edge they take in its tail.", "The rest of the states lies in shells that aren't named, such as most elements' outer s, or in no orbital, as between the atoms. Most metals' empty p shells aren't projected on, so their neighbours' counts and shares take in part of that weight.", "The d shell of Sc is wide enough to take in part of the neighbours' states, so its weight in the filled states and at the Fermi level can be too high.", "These states are calculated without spin–orbit coupling, which would split Au 5d and In 5p."], "structure": {"cell": {"a": 6.73}, "sites": [["Sc", "4a", 0, 0, 0], ["Ag", "4c", 0.25, 0.25, 0.25], ["Au", "4d", 0.75, 0.75, 0.75], ["In", "4b", 0.5, 0.5, 0.5]], "relaxed_in": "r²SCAN", "starting_structure": "a calculated one from the Alexandria database"}, "values": {"filled_shells": {"Sc 3d": {"electrons_per_atom": 1.9, "centre_eV": -2.2, "lower_mark_eV": -6.1, "upper_mark_eV": -0.2}, "Ag 4d": {"electrons_per_atom": 9.8, "centre_eV": -5.42, "lower_mark_eV": -6.2, "upper_mark_eV": -4.4}, "Au 5d": {"electrons_per_atom": 9.6, "centre_eV": -5.11, "lower_mark_eV": -6.0, "upper_mark_eV": -4.0}, "In 5s": {"electrons_per_atom": 1.3, "centre_eV": -6.32, "lower_mark_eV": -8.5, "upper_mark_eV": -1.9}, "In 5p": {"electrons_per_atom": 2.8, "centre_eV": -3.12, "lower_mark_eV": -6.4, "upper_mark_eV": -0.6}}, "states_at_the_fermi_level_per_eV_per_atom": 0.37, "mean_states_per_eV_per_atom_in_ranges_from_the_fermi_level": {"−1.5 to 0 eV": 0.43, "−0.3 to 0 eV": 0.44, "0 to 0.3 eV": 0.31, "0 to 1.5 eV": 0.36}, "shares_at_the_fermi_level_percent": {"Sc 3d": 55, "In 5p": 21, "Au 5d": 5, "Ag 4d": 3, "In 5s": 2, "the rest": 14}, "states_at_the_fermi_level_per_eV_per_atom_of_its_element": {"Sc 3d": 0.82, "Ag 4d": 0.05, "Au 5d": 0.072, "In 5s": 0.025, "In 5p": 0.32}}, "ground_state": {"method": "r²SCAN", "program": "our DFT code", "energy_above_hull_meV_per_atom": 31, "magnetic_order": "none"}, "notes_on_the_results": {"notes": ["Within 1.5 eV of the Fermi level the density of states, per eV and atom and averaged over about 0.1 eV, is highest (0.72) at the upper end of that range. Within 1.5 eV of the Fermi level it is lowest (0.23) at +0.50 eV."]}, "run_times": {"this_property": ["Our DFT code, r²SCAN single point with density of states (4 atoms, 9×9×9 k-mesh, 17×17×17 k-mesh for the density of states): 20 s on 4 vCPUs (AMD EPYC)."]}}